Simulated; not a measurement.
{"formula": "LaPdAuSn", "space_group": "P-6m2", "property": "relaxed structure and formation energy", "method": {"name": "r²SCAN", "program": "dft", "known_error": "On alloys and other crystals with few anions or none in our tests, it missed measured formation enthalpies by 0.05 eV per atom and volumes by 1.5% on average. Its competing phases and elements may have used any of our builds. Put on one zero, their energies agreed within 0.13 meV per atom in nine of ten, but about one magnetic run in fifty ended in another state."}, "notes": ["A learned potential took the relaxation's first steps, and DFT finished it. No distortion of lower symmetry was looked for, except any that an order of spins or orbitals brings, so the crystal may be unstable against one.", "The values with spin–orbit coupling rest on a further run, with no atom moved. All the others leave it out.", "The hull is built from a list of measured and predicted phases of these elements, in the same method. Most of those were relaxed by a learned potential and then loosely by DFT, which in a few left the potential's cell as it was.", "In our tests the cohesive energies of 22 transition metals missed by 0.4 eV per atom on average, and a compound carries its elements' errors in proportion.", "The states at the Fermi level are averaged over about 0.1 eV.", "A label such as La1 counts that element's sites, in the structure's order.", "The formation energy is relative to double hcp La, fcc Pd (ferromagnetic in r²SCAN, unlike the real metal; the moments lower that metal by about 10 meV per Pd atom), fcc Au and grey Sn.", "Our list of phases has no other structure of this formula, so none was compared.", "r²SCAN puts grey tin, the reference for Sn, about 0.1 eV per atom too far below white tin, the metal (against the real difference in Mehl et al., arXiv:2010.07168). So a metal's formation energy can be about 0.1 eV too high for each Sn atom, as our fit to measured intermetallics also finds, with a wide scatter. That changes its energy above the hull only where elemental Sn is a competing phase."], "values": {"formation_energy_eV_per_atom": -0.812, "energy_above_hull_meV_per_atom": 57, "cohesive_energy_eV_per_atom": 4.49, "band_gap_eV": 0.0, "states_at_fermi_level_per_eV_per_atom": 0.51, "unenhanced_sommerfeld_coefficient_mJ_per_K2_per_mol_of_atoms": 1.2, "density_g_per_cm3": 10.06, "volume_Å3_per_atom": 23.14, "magnetic_order": "none", "formation_energy_with_spin_orbit_eV_per_atom": -0.816, "band_gap_with_spin_orbit_eV": 0.0, "states_at_fermi_level_with_spin_orbit_per_eV_per_atom": 0.51, "dimensions_of_bonding": 3, "is_polar": false, "nearest_neighbours_Å": {"Pd–Sn": 2.76, "La–Pd": 2.96, "Au–Sn": 2.98, "La–Au": 3.12}, "neighbours": {"La1": "2 Pd at 2.96 Å and 6 Au at 3.12 Å", "La2": "2 Au at 3.24 Å, 6 Pd at 3.26 Å and 6 Sn at 3.43 Å", "Pd": "3 Sn at 2.76 Å, 4 La (1 at 2.96 and 3 at 3.26 Å), 3 Au at 3.11 Å and 1 Pd at 3.54 Å", "Au": "3 Sn at 2.98 Å, 1 Au at 2.99 Å, 3 Pd at 3.11 Å and 4 La (3 at 3.12 and 1 at 3.24 Å)", "Sn": "3 Pd at 2.76 Å, 3 Au at 2.98 Å and 3 La at 3.43 Å [3 more La at 3.83 Å]"}, "lowest_mixture_of_other_formulas": [{"formula": "LaPd2Sn2", "space_group": "P4/nmm", "share_of_atoms": 0.625, "formation_energy_eV_per_atom": -0.861, "structure_is_by_analogy": true}, {"formula": "LaAu2", "space_group": "Imma", "share_of_atoms": 0.375, "formation_energy_eV_per_atom": -0.883, "structure_is_from": "the Materials Project"}], "energy_above_that_mixture_meV_per_atom": 57}, "structure": {"cell": {"a": 4.751, "c": 9.47}, "sites": [["La", "1a", 0, 0, 0], ["La", "1d", "1/3", "2/3", 0.5], ["Pd", "2g", 0, 0, 0.313], ["Au", "2h", "1/3", "2/3", 0.158], ["Sn", "2i", "2/3", "1/3", 0.282]], "relaxed_in": "r²SCAN", "before_relaxation": {"source": "a calculated one from the Open Quantum Materials Database", "space_group": "P-6m2", "cell": {"a": 4.804, "c": 9.395}, "sites": [["La", "1a", 0, 0, 0], ["La", "1d", "1/3", "2/3", 0.5], ["Pd", "2g", 0, 0, 0.3225], ["Au", "2h", "1/3", "2/3", 0.1567], ["Sn", "2i", "2/3", "1/3", 0.2839]]}}, "notes_on_the_results": {"notes": ["No lower state came from starting with parallel or opposed spins."]}, "run_times": {"relaxation_and_ground_state": ["The learned potential PET-MAD, first guess at the structure, which DFT may not use (8 atoms): 11 s on 4 vCPUs (Intel Xeon).", "r²SCAN single point, 9 runs: from 19 s (8 atoms, 256 k-points, light settings) to 1.7 min (16 atoms, 128 k-points, spin-polarised, light settings) on 4 vCPUs (Intel Xeon), summing to 7.5 min.", "r²SCAN single point, 2 runs (16 atoms, 128 k-points, spin-polarised, light settings): 14 to 15 s each on 16 vCPUs (AMD EPYC).", "r²SCAN relaxation (8 atoms, 256 k-points, 7 steps): 65 s on 4 vCPUs (Intel Xeon).", "r²SCAN single point with band energies (8 atoms, 320 k-points, bands at 114 k-points): 91 s on 4 vCPUs (Intel Xeon).", "r²SCAN single point with density of states (8 atoms, 108 k-points, 864-point k-mesh for the density of states): 34 s on 4 vCPUs (Intel Xeon).", "r²SCAN+SOC single point with density of states (8 atoms, 108 k-points, 864-point k-mesh for the density of states): 12 s on 16 vCPUs (AMD EPYC).", "Together these used 54 vCPU-minutes."]}}